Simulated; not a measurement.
{"material": "amorphous Mg₀.₆Si₀.₄O₁.₀₂N₀.₂₅ on SiGe", "family": "amorphous insulators on silicon, germanium and other cubic channels", "design": {"channel": "SiGe", "host": "Mg", "guest": "Si", "share": 0.4, "nitrogen": 0.2}, "what": "one periodic stack of amorphous Mg₀.₆Si₀.₄O₁.₀₂N₀.₂₅ and SiGe(001), with two interfaces", "formula": "Mg39Ge44N20O77Si70", "method": "A stack is periodic, with two abrupt interfaces on SiGe(001), and has no native oxide, interlayer, hydrogen or fixed charge. The insulator has just enough extra anions to take the electrons of the faces' cut bonds. The channel is an unstrained, ordered cell of eight atoms, and not a random alloy. The insulator was melted and quenched between the faces by the learned potential PET-MAD, with every mass set to 25 u, under restraints that keep the channel whole, its back bonds free of anions, the anions apart and the film unpolarised. Then r²SCAN relaxed it for up to about eight steps at one k-point, with the channel's inner planes held, and lined up the two sides by the potentials at their atoms. The insulator's edges are medians over 6 cells of the glass alone, which PET-MAD quenched and r²SCAN relaxed. They are from PBE0 with 1/ε∞ of exact exchange, in one snapshot of PET-MAD's zero-point and 300 K vibrations. The channel's edges are HSE06's at r²SCAN's lattice, with the valence edge raised as spin–orbit coupling raises r²SCAN's. The code is our DFT code, but for the channel's lattice and spin–orbit shift and the glass's ε∞, which are VASP's.", "check_against_measurements": {"summary": "This method failed its check, against internal photoemission from one group on 12 channels and photoemission from seven groups on silicon. Between channels, a change in the insulator's conduction edge over the channel's valence edge was 0.68 eV off (root mean square), where 0.5 was allowed and predicting no change gives 0.70. A change of insulator was 0.69 eV off for electrons, against 0.64, and 0.87 for holes, against 0.92. Without silica, both were about twice as far off as predicting no change. Against internal photoemission, the conduction edges of insulators other than silica lay 0.5 eV too low on silicon, on average, and 0.5 eV too high on germanium. Barriers for holes were 0.7 eV too high on average, and Al₂O₃'s and HfO₂'s on silicon 0.9 to 2.3 eV too high. Nine of the alloy channels weren't compared, SiGe among them. The channel's gap, which the barrier for electrons subtracts, is unchecked, as are the density, the permittivity and the bonds.", "properties": {}}, "caveats": ["The potential feels no long-range field, and it sets where the ions near the interface end up, and so the interface's dipole. Melting eight pairs again in r²SCAN moved their mean barriers by up to 0.7 eV, and the standard errors leave that out.", "A stack has a gap if r²SCAN gives it over 0.3 eV at its one k-point. The others are averaged in, and the mean is unsound if they are the majority.", "By our own rule, a cell is partly crystallised if its cations' strongest Bragg peak is over half a perfect crystal's. Glassy ones have 0.15 to 0.4 of it, and some lie between.", "The hybrid's gaps of these glasses can miss those of real films by about 2 eV either way. Silica's is 9.9 eV against a measured 8.9 (Afanas'ev and Stesmans, 2000)."], "this_stack": {"electron_barrier_ev": null, "hole_barrier_ev": null, "r2scan_gap_at_one_k_point_ev": 0.204}, "mean_of_all_stacks": {"electron_barrier_ev": null, "hole_barrier_ev": null, "percent_with_a_gap": 30.0}, "partly_crystallised": false, "strongest_bragg_peak_of_the_cations": 0.188, "mean_atom_of_the_channel_faces": {"bonds_to_insulator_anions": 1.812, "bonds_to_insulator_cations": 0.125, "bonds_along_the_face": 0.125, "share_with_under_four_bonds": 0.188}, "largest_force_left_ev_angstrom": 0.127, "quench_ps": 13.8, "structure_from_learned_potential": {"lattice_angstrom": [[11.106, 0.0, 0.0], [0.0, 11.106, 0.0], [0.0, 0.0, 31.974]], "sites_fractional": [["Si", 0.0238, 0.0271, 0.4333], ["Ge", 0.2214, 0.2443, 0.4339], ["Si", 0.9834, 0.4764, 0.4401], ["Ge", 0.2527, 0.7913, 0.4411], ["Si", 0.4807, 0.9832, 0.4332], ["Ge", 0.7812, 0.2611, 0.4478], ["Si", 0.5473, 0.5206, 0.4383], ["Ge", 0.7456, 0.7473, 0.4254], ["Si", 0.112, 0.3808, 0.3898], ["Ge", 0.379, 0.1329, 0.393], ["Si", 0.1237, 0.8874, 0.3893], ["Ge", 0.3785, 0.6243, 0.4003], ["Si", 0.6408, 0.3736, 0.3945], ["Ge", 0.8801, 0.1359, 0.3924], ["Si", 0.6165, 0.8827, 0.3876], ["Ge", 0.8865, 0.6135, 0.3899], ["Si", 0.0019, 0.2518, 0.3464], ["Ge", 0.2531, 0.0074, 0.3471], ["Si", 0.0066, 0.751, 0.3485], ["Ge", 0.2497, 0.506, 0.351], ["Si", 0.5091, 0.255, 0.3503], ["Ge", 0.7513, 0.0076, 0.3485], ["Si", 0.4971, 0.7448, 0.3491], ["Ge", 0.7465, 0.5005, 0.3467], ["Si", 0.1223, 0.125, 0.3039], ["Ge", 0.3778, 0.375, 0.3039], ["Si", 0.1223, 0.625, 0.3039], ["Ge", 0.3778, 0.875, 0.3039], ["Si", 0.6223, 0.125, 0.3039], ["Ge", 0.8778, 0.375, 0.3039], ["Si", 0.6223, 0.625, 0.3039], ["Ge", 0.8778, 0.875, 0.3039], ["Si", 0.0027, 0.0, 0.2605], ["Ge", 0.2472, 0.25, 0.2605], ["Si", 0.0027, 0.5, 0.2605], ["Ge", 0.2472, 0.75, 0.2605], ["Si", 0.5027, 0.0, 0.2605], ["Ge", 0.7472, 0.25, 0.2605], ["Si", 0.5027, 0.5, 0.2605], ["Ge", 0.7472, 0.75, 0.2605], ["Si", 0.1223, 0.375, 0.2171], ["Ge", 0.3778, 0.125, 0.2171], ["Si", 0.1223, 0.875, 0.2171], ["Ge", 0.3778, 0.625, 0.2171], ["Si", 0.6223, 0.375, 0.2171], ["Ge", 0.8778, 0.125, 0.2171], ["Si", 0.6223, 0.875, 0.2171], ["Ge", 0.8778, 0.625, 0.2171], ["Si", 0.0027, 0.25, 0.1737], ["Ge", 0.2472, 0.0, 0.1737], ["Si", 0.0027, 0.75, 0.1737], ["Ge", 0.2472, 0.5, 0.1737], ["Si", 0.5027, 0.25, 0.1737], ["Ge", 0.7472, 0.0, 0.1737], ["Si", 0.5027, 0.75, 0.1737], ["Ge", 0.7472, 0.5, 0.1737], ["Si", 0.1223, 0.125, 0.1303], ["Ge", 0.3778, 0.375, 0.1303], ["Si", 0.1223, 0.625, 0.1303], ["Ge", 0.3778, 0.875, 0.1303], ["Si", 0.6223, 0.125, 0.1303], ["Ge", 0.8778, 0.375, 0.1303], ["Si", 0.6223, 0.625, 0.1303], ["Ge", 0.8778, 0.875, 0.1303], ["Si", 0.0094, 0.9971, 0.0859], ["Ge", 0.2446, 0.2546, 0.0841], ["Si", 0.0001, 0.5007, 0.0852], ["Ge", 0.238, 0.7512, 0.0838], ["Si", 0.5001, 0.0037, 0.0926], ["Ge", 0.7538, 0.2476, 0.0874], ["Si", 0.5067, 0.4966, 0.084], ["Ge", 0.7567, 0.7338, 0.0868], ["Si", 0.1113, 0.377, 0.0382], ["Ge", 0.3926, 0.1295, 0.0476], ["Si", 0.0972, 0.8658, 0.0348], ["Ge", 0.3758, 0.6259, 0.0428], ["Si", 0.6372, 0.3675, 0.0408], ["Ge", 0.897, 0.1334, 0.0443], ["Si", 0.6202, 0.8726, 0.0566], ["Ge", 0.8857, 0.6177, 0.0348], ["Si", 0.9664, 0.2808, 0.9916], ["Ge", 0.2683, 0.9873, 0.0103], ["Si", 0.9503, 0.8459, 0.9695], ["Ge", 0.2292, 0.5211, 0.997], ["Si", 0.5549, 0.203, 0.0022], ["Ge", 0.7462, 0.0007, 0.0179], ["Si", 0.4881, 0.7834, 0.0095], ["Ge", 0.7998, 0.4273, 0.9905], ["Mg", 0.7902, 0.5415, 0.8688], ["Mg", 0.7182, 0.8012, 0.7112], ["Si", 0.5917, 0.8232, 0.7849], ["Si", 0.8959, 0.6084, 0.6769], ["Mg", 0.7512, 0.3765, 0.6906], ["O", 0.8518, 0.4782, 0.5351], ["O", 0.2207, 0.9705, 0.7667], ["O", 0.7062, 0.8964, 0.909], ["N", 0.4853, 0.563, 0.8329], ["Mg", 0.5833, 0.5222, 0.782], ["O", 0.3175, 0.718, 0.548], ["O", 0.4657, 0.3743, 0.8899], ["O", 0.4224, 0.4845, 0.6381], ["Si", 0.0518, 0.9625, 0.5963], ["Mg", 0.7238, 0.7476, 0.9425], ["O", 0.4241, 0.6982, 0.8946], ["O", 0.4807, 0.2534, 0.6351], ["O", 0.4279, 0.5238, 0.7447], ["Mg", 0.813, 0.6069, 0.7658], ["Mg", 0.6621, 0.4715, 0.5343], ["O", 0.8141, 0.8801, 0.9869], ["O", 0.3742, 0.782, 0.6874], ["Mg", 0.4424, 0.6036, 0.5236], ["O", 0.1774, 0.302, 0.6387], ["N", 0.6996, 0.188, 0.7951], ["Mg", 0.4607, 0.1839, 0.8545], ["O", 0.9977, 0.3717, 0.7756], ["Mg", 0.3496, 0.6185, 0.5996], ["O", 0.0221, 0.8589, 0.8025], ["Mg", 0.3551, 0.3019, 0.9341], ["N", 0.6422, 0.3937, 0.7425], ["Si", 0.7658, 0.04, 0.7854], ["Mg", 0.614, 0.3342, 0.9186], ["O", 0.712, 0.0725, 0.6152], ["Si", 0.5463, 0.6704, 0.8657], ["O", 0.9669, 0.6419, 0.7971], ["O", 0.8046, 0.7643, 0.5215], ["O", 0.089, 0.3941, 0.533], ["Si", 0.6924, 0.9352, 0.6303], ["O", 0.2605, 0.092, 0.9658], ["Mg", 0.4262, 0.8401, 0.9286], ["Si", 0.5983, 0.0185, 0.518], ["Si", 0.239, 0.3758, 0.5256], ["Mg", 0.5353, 0.5249, 0.6949], ["O", 0.2132, 0.5638, 0.7854], ["O", 0.3779, 0.8726, 0.9912], ["Mg", 0.8246, 0.1174, 0.5698], ["O", 0.3171, 0.4865, 0.542], ["Mg", 0.3097, 0.6577, 0.8271], ["O", 0.5142, 0.0899, 0.5488], ["O", 0.3817, 0.3199, 0.82], ["Si", 0.4995, 0.7897, 0.6602], ["O", 0.9528, 0.9466, 0.465], ["Si", 0.2847, 0.5031, 0.7456], ["Si", 0.9018, 0.3498, 0.9056], ["Mg", 0.4358, 0.2265, 0.5675], ["N", 0.9175, 0.3565, 0.4667], ["Si", 0.9409, 0.8649, 0.6764], ["O", 0.6004, 0.6929, 0.6806], ["Mg", 0.1385, 0.4343, 0.6765], ["N", 0.0378, 0.2359, 0.7032], ["Si", 0.9425, 0.3687, 0.5219], ["Mg", 0.8942, 0.1198, 0.7092], ["O", 0.2653, 0.2565, 0.554], ["O", 0.6245, 0.1791, 0.8816], ["O", 0.0069, 0.9468, 0.9408], ["O", 0.8405, 0.7746, 0.8523], ["Mg", 0.1034, 0.2402, 0.5804], ["O", 0.5898, 0.8697, 0.521], ["N", 0.9844, 0.2558, 0.9395], ["O", 0.0229, 0.5538, 0.6598], ["O", 0.1233, 0.1237, 0.4518], ["N", 0.7264, 0.1931, 0.7033], ["O", 0.9266, 0.251, 0.5515], ["O", 0.4617, 0.0135, 0.92], ["Si", 0.6226, 0.2434, 0.74], ["Mg", 0.9337, 0.6377, 0.5199], ["O", 0.2444, 0.1114, 0.6831], ["Si", 0.4029, 0.4403, 0.8495], ["Si", 0.6714, 0.7682, 0.5451], ["O", 0.2394, 0.5746, 0.7025], ["O", 0.2177, 0.6829, 0.6328], ["Mg", 0.0302, 0.6143, 0.9165], ["N", 0.9078, 0.7408, 0.7071], ["Mg", 0.8063, 0.3543, 0.7828], ["O", 0.698, 0.8327, 0.5938], ["O", 0.8023, 0.9085, 0.6648], ["O", 0.505, 0.2587, 0.9591], ["N", 0.6112, 0.6333, 0.553], ["Si", 0.7357, 0.1638, 0.8478], ["N", 0.6884, 0.9294, 0.7612], ["Mg", 0.6055, 0.1425, 0.6583], ["O", 0.755, 0.5009, 0.8113], ["N", 0.2349, 0.3603, 0.7332], ["Si", 0.0981, 0.2909, 0.7491], ["N", 0.6541, 0.0978, 0.9859], ["O", 0.7401, 0.0505, 0.5218], ["O", 0.5276, 0.4815, 0.4858], ["O", 0.17, 0.6147, 0.9554], ["O", 0.3081, 0.1721, 0.8938], ["Mg", 0.6555, 0.6429, 0.6175], ["O", 0.0022, 0.9733, 0.7021], ["N", 0.0704, 0.096, 0.6213], ["N", 0.4844, 0.1784, 0.729], ["O", 0.4787, 0.7294, 0.6162], ["Mg", 0.0554, 0.4917, 0.8197], ["N", 0.9643, 0.47, 0.8802], ["O", 0.2868, 0.833, 0.8287], ["O", 0.635, 0.6386, 0.4398], ["O", 0.5598, 0.7581, 0.9667], ["O", 0.2622, 0.3393, 0.4763], ["Si", 0.1874, 0.7769, 0.5404], ["O", 0.1526, 0.195, 0.7845], ["Si", 0.5257, 0.3924, 0.6213], ["O", 0.0702, 0.6931, 0.554], ["O", 0.2633, 0.9175, 0.9117], ["O", 0.6602, 0.634, 0.8956], ["Mg", 0.3604, 0.245, 0.6818], ["O", 0.9139, 0.7194, 0.9468], ["O", 0.1562, 0.7915, 0.7067], ["Mg", 0.3428, 0.2205, 0.7689], ["Mg", 0.046, 0.7542, 0.7513], ["Mg", 0.0565, 0.0312, 0.7936], ["Mg", 0.0478, 0.6741, 0.6137], ["Si", 0.7288, 0.8737, 0.8598], ["Mg", 0.313, 0.5755, 0.9192], ["Mg", 0.5294, 0.9966, 0.7277], ["Si", 0.3201, 0.0465, 0.9215], ["Si", 0.9728, 0.7522, 0.8315], ["O", 0.0705, 0.7243, 0.8681], ["N", 0.4562, 0.8761, 0.7695], ["Mg", 0.1833, 0.9648, 0.7086], ["O", 0.3261, 0.4469, 0.9616], ["N", 0.6026, 0.8011, 0.839], ["O", 0.1784, 0.8044, 0.4897], ["O", 0.8449, 0.2469, 0.8681], ["O", 0.2751, 0.5019, 0.8652], ["O", 0.6517, 0.6974, 0.7637], ["Mg", 0.1561, 0.8843, 0.8665], ["O", 0.0921, 0.0514, 0.857], ["N", 0.5687, 0.9298, 0.6642], ["Si", 0.2476, 0.709, 0.6808], ["O", 0.5576, 0.0484, 0.469], ["O", 0.5531, 0.3721, 0.572], ["Si", 0.1254, 0.1784, 0.6621], ["O", 0.6423, 0.4431, 0.6474], ["O", 0.3811, 0.8891, 0.45], ["O", 0.3659, 0.0707, 0.8177], ["O", 0.0236, 0.5804, 0.4708], ["Si", 0.3371, 0.9329, 0.7953], ["Mg", 0.6271, 0.0457, 0.927], ["Mg", 0.8667, 0.928, 0.5146], ["N", 0.7688, 0.0122, 0.8399], ["N", 0.7747, 0.4073, 0.9327], ["Mg", 0.2178, 0.1595, 0.8403], ["O", 0.9368, 0.9796, 0.5665], ["O", 0.8273, 0.6389, 0.634], ["O", 0.0142, 0.849, 0.6316], ["Mg", 0.0151, 0.0934, 0.9101], ["O", 0.162, 0.9009, 0.5691], ["O", 0.8993, 0.0739, 0.7694], ["O", 0.8385, 0.517, 0.7114]]}, "structure_after_r2scan": {"lattice_angstrom": [[11.106, 0.0, 0.0], [0.0, 11.106, 0.0], [0.0, 0.0, 31.974]], "sites_fractional": [["Si", 0.0251, 0.0253, 0.4329], ["Ge", 0.2263, 0.2406, 0.4336], ["Si", 0.9931, 0.4653, 0.44], ["Ge", 0.2517, 0.7906, 0.4427], ["Si", 0.4819, 0.9788, 0.4337], ["Ge", 0.7833, 0.2556, 0.455], ["Si", 0.5476, 0.5102, 0.4376], ["Ge", 0.7392, 0.7326, 0.4206], ["Si", 0.118, 0.3744, 0.3894], ["Ge", 0.3826, 0.1306, 0.394], ["Si", 0.1248, 0.8838, 0.3882], ["Ge", 0.377, 0.6205, 0.3995], ["Si", 0.6442, 0.3642, 0.3926], ["Ge", 0.8716, 0.1399, 0.392], ["Si", 0.6158, 0.881, 0.3877], ["Ge", 0.8935, 0.606, 0.3909], ["Si", 0.0009, 0.2494, 0.3468], ["Ge", 0.2542, 0.0072, 0.3476], ["Si", 0.0047, 0.7492, 0.3483], ["Ge", 0.2493, 0.5034, 0.3499], ["Si", 0.5076, 0.2531, 0.3494], ["Ge", 0.7505, 0.0055, 0.3482], ["Si", 0.4966, 0.7426, 0.3492], ["Ge", 0.7456, 0.4994, 0.3471], ["Si", 0.1223, 0.125, 0.3039], ["Ge", 0.3778, 0.375, 0.3039], ["Si", 0.1223, 0.625, 0.3039], ["Ge", 0.3778, 0.875, 0.3039], ["Si", 0.6223, 0.125, 0.3039], ["Ge", 0.8778, 0.375, 0.3039], ["Si", 0.6223, 0.625, 0.3039], ["Ge", 0.8778, 0.875, 0.3039], ["Si", 0.0027, 0.0, 0.2605], ["Ge", 0.2472, 0.25, 0.2605], ["Si", 0.0027, 0.5, 0.2605], ["Ge", 0.2472, 0.75, 0.2605], ["Si", 0.5027, 0.0, 0.2605], ["Ge", 0.7472, 0.25, 0.2605], ["Si", 0.5027, 0.5, 0.2605], ["Ge", 0.7472, 0.75, 0.2605], ["Si", 0.1223, 0.375, 0.2171], ["Ge", 0.3778, 0.125, 0.2171], ["Si", 0.1223, 0.875, 0.2171], ["Ge", 0.3778, 0.625, 0.2171], ["Si", 0.6223, 0.375, 0.2171], ["Ge", 0.8778, 0.125, 0.2171], ["Si", 0.6223, 0.875, 0.2171], ["Ge", 0.8778, 0.625, 0.2171], ["Si", 0.0027, 0.25, 0.1737], ["Ge", 0.2472, 0.0, 0.1737], ["Si", 0.0027, 0.75, 0.1737], ["Ge", 0.2472, 0.5, 0.1737], ["Si", 0.5027, 0.25, 0.1737], ["Ge", 0.7472, 0.0, 0.1737], ["Si", 0.5027, 0.75, 0.1737], ["Ge", 0.7472, 0.5, 0.1737], ["Si", 0.1223, 0.125, 0.1303], ["Ge", 0.3778, 0.375, 0.1303], ["Si", 0.1223, 0.625, 0.1303], ["Ge", 0.3778, 0.875, 0.1303], ["Si", 0.6223, 0.125, 0.1303], ["Ge", 0.8778, 0.375, 0.1303], ["Si", 0.6223, 0.625, 0.1303], ["Ge", 0.8778, 0.875, 0.1303], ["Si", 0.0092, 0.9984, 0.0854], ["Ge", 0.2447, 0.2556, 0.0841], ["Si", 0.9976, 0.5001, 0.0846], ["Ge", 0.2381, 0.7516, 0.0829], ["Si", 0.4989, 0.0041, 0.0925], ["Ge", 0.7533, 0.2468, 0.0876], ["Si", 0.5031, 0.4988, 0.084], ["Ge", 0.751, 0.7397, 0.0872], ["Si", 0.1091, 0.3761, 0.0379], ["Ge", 0.3925, 0.1304, 0.0468], ["Si", 0.0998, 0.8718, 0.0329], ["Ge", 0.3734, 0.6242, 0.0407], ["Si", 0.6313, 0.3655, 0.0421], ["Ge", 0.8936, 0.1315, 0.0435], ["Si", 0.6158, 0.8738, 0.055], ["Ge", 0.8472, 0.5907, 0.0378], ["Si", 0.9707, 0.2743, 0.9913], ["Ge", 0.2727, 0.9887, 0.0083], ["Si", 0.9436, 0.8461, 0.9684], ["Ge", 0.2251, 0.5163, 0.995], ["Si", 0.5519, 0.2006, 0.9998], ["Ge", 0.7423, 0.0, 0.0168], ["Si", 0.4865, 0.7812, 0.0079], ["Ge", 0.7922, 0.4046, 0.9897], ["Mg", 0.7912, 0.5441, 0.8597], ["Mg", 0.7143, 0.7869, 0.7108], ["Si", 0.5866, 0.8109, 0.7838], ["Si", 0.9007, 0.5897, 0.6774], ["Mg", 0.7482, 0.3648, 0.6857], ["O", 0.8605, 0.4637, 0.5356], ["O", 0.214, 0.9464, 0.7653], ["O", 0.7032, 0.8853, 0.9082], ["N", 0.4813, 0.5526, 0.83], ["Mg", 0.58, 0.5108, 0.7786], ["O", 0.3205, 0.7055, 0.5444], ["O", 0.4371, 0.389, 0.8922], ["O", 0.4257, 0.4596, 0.6356], ["Si", 0.0548, 0.9461, 0.5974], ["Mg", 0.7192, 0.735, 0.9409], ["O", 0.4219, 0.6783, 0.8949], ["O", 0.4903, 0.2322, 0.6305], ["O", 0.4213, 0.5196, 0.7449], ["Mg", 0.8146, 0.5975, 0.7628], ["Mg", 0.6687, 0.4534, 0.5334], ["O", 0.8093, 0.8759, 0.9876], ["O", 0.3711, 0.7756, 0.681], ["Mg", 0.45, 0.5938, 0.5231], ["O", 0.1925, 0.2792, 0.6394], ["N", 0.6995, 0.1822, 0.7942], ["Mg", 0.459, 0.1598, 0.8488], ["O", 0.9933, 0.3556, 0.7767], ["Mg", 0.3487, 0.5954, 0.5966], ["O", 0.0183, 0.8363, 0.7986], ["Mg", 0.3402, 0.2786, 0.9351], ["N", 0.6273, 0.3845, 0.7348], ["Si", 0.7582, 0.0319, 0.7843], ["Mg", 0.5944, 0.3395, 0.915], ["O", 0.7252, 0.0513, 0.6143], ["Si", 0.5412, 0.6563, 0.8643], ["O", 0.9588, 0.6186, 0.8009], ["O", 0.8112, 0.7478, 0.5181], ["O", 0.0973, 0.3838, 0.5343], ["Si", 0.7009, 0.9141, 0.6288], ["O", 0.2746, 0.0929, 0.963], ["Mg", 0.4184, 0.8253, 0.926], ["Si", 0.6051, 0.999, 0.5181], ["Si", 0.2463, 0.3649, 0.5263], ["Mg", 0.525, 0.5073, 0.6928], ["O", 0.2005, 0.5901, 0.7731], ["O", 0.3779, 0.8709, 0.9895], ["Mg", 0.8357, 0.0997, 0.5695], ["O", 0.3245, 0.4739, 0.544], ["Mg", 0.3112, 0.6508, 0.8181], ["O", 0.5189, 0.0626, 0.5501], ["O", 0.3914, 0.306, 0.818], ["Si", 0.5015, 0.772, 0.6565], ["O", 0.949, 0.9445, 0.4627], ["Si", 0.2785, 0.5042, 0.7407], ["Si", 0.8923, 0.3388, 0.9066], ["Mg", 0.4433, 0.2046, 0.5652], ["N", 0.9279, 0.3468, 0.4672], ["Si", 0.9452, 0.8453, 0.6782], ["O", 0.598, 0.6751, 0.6792], ["Mg", 0.1422, 0.4142, 0.6749], ["N", 0.0376, 0.2253, 0.7018], ["Si", 0.9528, 0.3559, 0.5228], ["Mg", 0.8942, 0.1059, 0.7082], ["O", 0.2731, 0.241, 0.5521], ["O", 0.6166, 0.1801, 0.8792], ["O", 0.9925, 0.9474, 0.9382], ["O", 0.8322, 0.7631, 0.8499], ["Mg", 0.1141, 0.2202, 0.5803], ["O", 0.5987, 0.8503, 0.518], ["N", 0.9831, 0.2492, 0.9391], ["O", 0.0284, 0.5369, 0.6601], ["O", 0.1227, 0.1225, 0.4505], ["N", 0.7259, 0.1819, 0.7009], ["O", 0.9365, 0.2346, 0.5503], ["O", 0.4604, 0.9985, 0.914], ["Si", 0.6137, 0.2341, 0.7337], ["Mg", 0.9398, 0.6233, 0.5191], ["O", 0.2436, 0.0913, 0.6836], ["Si", 0.3945, 0.4313, 0.8453], ["Si", 0.6798, 0.7498, 0.5435], ["O", 0.2547, 0.5581, 0.693], ["O", 0.2162, 0.6706, 0.6265], ["Mg", 0.0225, 0.6072, 0.9168], ["N", 0.9117, 0.7196, 0.7086], ["Mg", 0.8026, 0.3415, 0.7762], ["O", 0.7073, 0.8141, 0.5915], ["O", 0.8053, 0.8845, 0.665], ["O", 0.4992, 0.2557, 0.9572], ["N", 0.6202, 0.6154, 0.551], ["Si", 0.7307, 0.156, 0.8467], ["N", 0.6791, 0.9212, 0.7602], ["Mg", 0.6119, 0.1194, 0.6551], ["O", 0.7481, 0.4846, 0.8055], ["N", 0.2246, 0.361, 0.7348], ["Si", 0.0943, 0.2808, 0.7486], ["N", 0.6493, 0.0942, 0.9839], ["O", 0.7464, 0.0338, 0.5214], ["O", 0.5263, 0.4685, 0.4844], ["O", 0.1701, 0.6045, 0.9516], ["O", 0.3066, 0.1583, 0.889], ["Mg", 0.6612, 0.6187, 0.6166], ["O", 0.0039, 0.9587, 0.7019], ["N", 0.0704, 0.0816, 0.6212], ["N", 0.4785, 0.1632, 0.7247], ["O", 0.4822, 0.7043, 0.6134], ["Mg", 0.0473, 0.4715, 0.823], ["N", 0.9498, 0.4604, 0.881], ["O", 0.2842, 0.8213, 0.8296], ["O", 0.635, 0.6286, 0.4404], ["O", 0.5567, 0.7491, 0.9655], ["O", 0.2649, 0.3362, 0.4761], ["Si", 0.1904, 0.7671, 0.541], ["O", 0.1532, 0.1798, 0.7811], ["Si", 0.5313, 0.3731, 0.6171], ["O", 0.0722, 0.6834, 0.553], ["O", 0.2556, 0.9085, 0.9126], ["O", 0.6585, 0.6169, 0.8929], ["Mg", 0.3617, 0.2206, 0.6739], ["O", 0.911, 0.7133, 0.9494], ["O", 0.1533, 0.77, 0.7017], ["Mg", 0.3392, 0.2185, 0.7646], ["Mg", 0.0692, 0.7152, 0.7526], ["Mg", 0.0508, 0.0088, 0.7892], ["Mg", 0.0419, 0.6577, 0.6126], ["Si", 0.7211, 0.863, 0.8587], ["Mg", 0.3105, 0.5442, 0.9136], ["Mg", 0.5204, 0.9797, 0.726], ["Si", 0.3198, 0.0357, 0.918], ["Si", 0.9669, 0.7391, 0.8305], ["O", 0.0588, 0.7177, 0.8692], ["N", 0.4482, 0.8538, 0.7673], ["Mg", 0.1855, 0.9419, 0.7071], ["O", 0.3086, 0.4254, 0.961], ["N", 0.5955, 0.7896, 0.8383], ["O", 0.1754, 0.8045, 0.4904], ["O", 0.8461, 0.2224, 0.8719], ["O", 0.2585, 0.4927, 0.8532], ["O", 0.6519, 0.6879, 0.7626], ["Mg", 0.1508, 0.8716, 0.8668], ["O", 0.0832, 0.0351, 0.8535], ["N", 0.5729, 0.911, 0.6605], ["Si", 0.2482, 0.6959, 0.6743], ["O", 0.5618, 0.038, 0.4698], ["O", 0.556, 0.3517, 0.5676], ["Si", 0.1261, 0.1605, 0.6628], ["O", 0.6498, 0.4303, 0.64], ["O", 0.3786, 0.8884, 0.4501], ["O", 0.3618, 0.0533, 0.8139], ["O", 0.033, 0.5702, 0.4703], ["Si", 0.3321, 0.9153, 0.7936], ["Mg", 0.6235, 0.039, 0.9246], ["Mg", 0.8737, 0.9113, 0.5138], ["N", 0.7578, 0.0027, 0.8391], ["N", 0.7618, 0.3848, 0.9343], ["Mg", 0.2119, 0.1383, 0.8365], ["O", 0.9451, 0.9612, 0.565], ["O", 0.8348, 0.6223, 0.6338], ["O", 0.0149, 0.8334, 0.6318], ["Mg", 0.9886, 0.0884, 0.9024], ["O", 0.1694, 0.8888, 0.5709], ["O", 0.8928, 0.0588, 0.7679], ["O", 0.8415, 0.4954, 0.7105]]}, "definitions": "The barrier for holes is the channel's valence edge less the insulator's, and that for electrons is the insulator's conduction edge less the channel's. By our own rule, the glass's valence edge passes over one filled level for every 20 anions, which in oxides usually puts it 0.2 to 0.7 eV under the highest, and with nitrogen can put it further. Its conduction edge passes over up to as many empty levels that are spread over fewer than ten atoms.", "notes_on_the_results": {"why_null": "Most of this design's stacks have no gap, so charge can cross their interfaces and pin the line-up. The mean barriers are left null, as are those of each stack with no gap."}, "run_times": ["r²SCAN and HSE06 on the channel's crystal in our DFT code (8 atoms): 40 s on 16 vCPUs (AMD EPYC).", "melt, quench and vibrations of the glass with PET-MAD, 6 runs (125 atoms): 2,626 to 3,524 s each on 4 vCPUs (AMD EPYC).", "r²SCAN relaxation of the glass in our DFT code, 6 runs (125 atoms): 134 to 455 s each on 16 vCPUs (AMD EPYC, Intel Xeon).", "levels of the glass in our DFT code, once with HSE06 and twice with dielectric-dependent PBE0, 6 runs (125 atoms): 234 to 472 s each on 16 vCPUs (AMD EPYC, Intel Xeon).", "melt and quench of the insulator on the channel with PET-MAD, 10 runs (250 atoms): 728 to 2,242 s each on 16 vCPUs (AMD EPYC, Intel Xeon).", "r²SCAN relaxation of the stack in our DFT code, 10 runs (250 atoms): 148 to 385 s each on 16 vCPUs (AMD EPYC, Intel Xeon)."]}